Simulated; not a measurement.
{"formula": "Cs2RbAu3", "space_group": "P4/mmm", "property": "orbital make-up of the electronic states", "method": {"name": "r²SCAN, with Löwdin's projections of the states", "program": "our DFT code", "known_error": "In our tests on 61 crystals, our DFT code and VASP agreed within 0.05 eV on a centre and 1 point on a share nine times in ten, but another choice of orbitals often changes a share by 10 to 60% of itself, and typically moves a centre by 0.1 eV, or by 0.3 for an early metal's d and 0.7 for a metal's p."}, "notes": ["Our DFT code projects the states on free atoms' orbitals, made orthogonal by Löwdin's method, and our own script averages over energy, so counts and shares are approximate.", "A shell's centre is the mean energy of the middle 80% of its filled states, over all its element's atoms, and its marks are the means around their 10% and 90% points. Its count includes its share of the bonds, so a formally empty shell has one too.", "Energies are from the valence-band top, and states are counted down to −12 eV, or −17 for Cs 5p and Rb 4p. A shell may have gaps between its marks, so its centre is a mean and needn't be a level. Weight in a distant band can pull a mark far out, and the centre too.", "The shares of the highest filled and the lowest empty state are means over any states that are degenerate with them. Those within 0.3 eV can differ, since a flatter band nearby can outweigh that state.", "The empty d shell of Cs isn't projected on, so the other atoms' shares take in part of that weight.", "These states are calculated without spin–orbit coupling, which would split Au 5d, Cs 5p and Rb 4p.", "The remaining notes are on the crystal's structure and ground state.", "In an intermetallic compound, boride, carbide or silicide of a transition metal, the gap in r²SCAN can be too wide as well as too narrow."], "caution": "Some of these results are doubtful; see the notes after them.", "structure": {"cell": {"a": 4.218, "c": 12.606}, "sites": [["Cs", "2g", 0, 0, 0.3281], ["Rb", "1a", 0, 0, 0], ["Au", "1d", 0.5, 0.5, 0.5], ["Au", "2h", 0.5, 0.5, 0.1524]], "relaxed_in": "r²SCAN", "starting_structure": "a calculated one from the Alexandria database"}, "values": {"filled_shells": {"Cs 5p": {"electrons_per_atom": 6.0, "centre_eV": -8.89, "lower_mark_eV": -9.2, "upper_mark_eV": -8.6}, "Rb 4p": {"electrons_per_atom": 6.0, "centre_eV": -11.3, "lower_mark_eV": -11.4, "upper_mark_eV": -11.2}, "Au 5d": {"electrons_per_atom": 9.9, "centre_eV": -2.46, "lower_mark_eV": -2.7, "upper_mark_eV": -2.2}}, "shares_within_0.3_eV_of_the_valence_band_top_percent": {"the rest": 100}, "shares_within_0.3_eV_of_the_conduction_band_bottom_percent": {"Au 5d": 1, "the rest": 99}, "shares_of_the_highest_filled_state_percent": {"the rest": 100}, "shares_of_the_lowest_empty_state_percent": {"the rest": 100}}, "ground_state": {"method": "r²SCAN", "program": "our DFT code", "energy_above_hull_meV_per_atom": 13, "magnetic_order": "none"}, "notes_on_the_results": {"notes": ["The highest energy at which Cs 5p holds most of the states is −8.43 eV, and the next band begins 5.10 eV above that. The highest energy at which Rb 4p holds most of the states is −11.08 eV, and the next band begins 1.65 eV above that.", "The rest of the states lies in shells that aren't named, such as most elements' outer s, or in no orbital, as between the atoms. At the valence-band top and conduction-band bottom it is so large that the named shells are a poor description. Most metals' empty p shells aren't projected on, so their neighbours' counts and shares take in part of that weight."]}, "run_times": {"this_property": ["Our DFT code, r²SCAN single point with density of states (6 atoms, 108 k-points, 845-point k-mesh for the density of states): 9 s on 16 vCPUs (Intel Xeon)."]}}